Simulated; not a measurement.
{"formula": "Fr2NaTlF6", "space_group": "Fm-3m", "property": "band gap under pressure", "method": {"name": "r²SCAN, from cells of slightly less and more volume with the shape and atoms relaxed, at 0 K", "program": "dft", "known_error": "In our tests of r²SCAN on nine mostly stiff crystals without moments, the gap's dE/d ln V was on average 1.0 eV from the measured one and its dE/dP 7 meV per GPa, though a soft crystal's error per GPa can be many times that."}, "notes": ["The slopes leave out spin–orbit coupling, which can change them.", "The remaining notes are on the crystal's structure and ground state.", "Nearly all the compounds of Fr from which the hull is built are copies of like elements' compounds, so a missing competing phase is likelier than usual.", "The gap of a halide in r²SCAN is typically 25 to 35% too narrow, by our tests.", "With spin–orbit coupling a gap in r²SCAN is usually too narrow, so it needn't be nearer the real one than the gap without."], "structure": {"cell": {"a": 9.101}, "sites": [["Fr", "8c", 0.25, 0.25, 0.25], ["Na", "4a", 0, 0, 0], ["Tl", "4b", 0.5, 0.5, 0.5], ["F", "24e", 0.2597, 0, 0]], "relaxed_in": "r²SCAN", "starting_structure": "a guess, made by putting other elements into another crystal's structure, with its cell estimated from like compounds, by learned potentials and a fit to DFT's volumes"}, "values": {"gap_slope_with_pressure_meV_per_GPa": 46.1, "gap_slope_with_log_volume_eV": -1.74, "least_direct_gap_slope_with_log_volume_eV": -1.74, "hydrostatic_bulk_modulus_GPa": 37.8}, "ground_state": {"method": "r²SCAN", "program": "dft", "energy_above_hull_meV_per_atom": 0, "band_gap_eV": 4.27, "band_gap_with_spin_orbit_eV": 3.89, "magnetic_order": "none"}, "notes_on_the_results": {"notes": ["With 2% less and more volume (steps of 0.02 in ln V), and the shape and atoms relaxed, the pressure changes by +0.80 and −0.71 GPa, which is a bulk modulus of 37.8 GPa.", "The r²SCAN gap changes by +36 meV when squeezed and by −34 meV when stretched, so dE/d ln V is −1.74 eV and dE/dP is 46.1 meV per GPa.", "The gap stays direct, so the least direct gap has nearly the same slope."]}, "run_times": {"this_property": ["r²SCAN relaxation in a fixed cell, 3 runs (10 atoms, 6×6×6 k-mesh): from 21 s to 29 s (both of those: 2 steps) on 4 vCPUs (Intel Xeon), summing to 77 s.", "r²SCAN single point with band energies, 3 runs (10 atoms, 4×4×4 k-mesh, bands at 22 k-points): 10 s each on 4 vCPUs (Intel Xeon), summing to 30 s.", "Together these used 7.1 vCPU-minutes."]}}